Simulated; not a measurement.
{"material": "amorphous Hf₈₀Ta₂₀ oxide", "nominal_atomic_percent": {"Hf": 25.81, "O": 67.74, "Ta": 6.45}, "how_its_cells_were_made": "The learned potential PET-MAD-S 1.6 cooled 6 melts of about 98 atoms (starting temperature 4300 to 4500 K) at 94 to 99 K/ps, with its pressure corrected to DFT's, to 45% of their starting temperature, and then to 300 K in a few ps. VASP, in r²SCAN+rVV10 without spin, then relaxed each glass's atoms and volume at 0 K. Springs kept the hot anions from pairing. So fast a quench leaves more disorder than a real glass has, and the composition may really crystallise or unmix.", "cell": "Number 3 of 6. One cell's values scatter about the glass's.", "atoms_in_the_cell": {"Hf": 25, "O": 65, "Ta": 6}, "structure": {"method": "A learned potential's quench, last relaxed in r²SCAN+rVV10 by our DFT code.", "cubic_cell_side_angstrom": 10.792, "positions_angstrom": {"Hf": [[8.97, 8.03, 0.02], [1.35, 3.04, 0.96], [3.97, 1.97, 6.59], [7.38, 10.59, 6.04], [7.7, 7.05, 5.82], [3.37, 0.62, 0.86], [10.18, 8.48, 7.58], [9.91, 4.44, 3.92], [4.57, 5.39, 6.72], [6.81, 2.97, 4.77], [1.74, 0.67, 8.67], [4.98, 10.53, 3.67], [9.26, 4.55, 7.18], [4.78, 5.16, 3.45], [2.15, 7.35, 4.45], [9.92, 9.35, 3.4], [2.24, 2.64, 3.98], [1.32, 5.68, 9.54], [10.3, 1.36, 6.25], [6.28, 6.11, 0.09], [8.48, 1.01, 2.78], [9.15, 4.57, 10.52], [6.99, 2.3, 8.07], [0.44, 6.39, 1.87], [6.11, 2.62, 1.09]], "O": [[3.22, 4.08, 3.08], [1.04, 1.01, 4.85], [2.98, 9.53, 1.25], [3.65, 1.02, 4.67], [3.1, 6.06, 7.99], [8.32, 3.63, 8.88], [10.34, 3.42, 5.87], [8.51, 1.21, 7.13], [4.93, 5.13, 9.8], [4.76, 10.75, 10.27], [3.24, 9.35, 4.19], [2.29, 1.58, 2.25], [7.42, 9.25, 10.28], [0.62, 3.36, 3.03], [4.95, 3.57, 7.69], [0.58, 6.11, 4.01], [2.65, 7.26, 10.34], [6.35, 6.65, 4.09], [7.7, 1.57, 1.11], [4.85, 6.21, 1.67], [7.52, 3.59, 6.58], [0.89, 7.27, 8.22], [3.99, 2.77, 0.55], [5.03, 0.91, 2.05], [2.42, 8.38, 6.36], [2.41, 7.2, 2.46], [2.08, 9.53, 9.09], [2.72, 3.26, 5.88], [10.51, 4.76, 8.79], [4.63, 8.6, 8.19], [5.21, 7.94, 10.61], [6.74, 1.0, 4.08], [8.63, 2.82, 3.79], [6.22, 9.37, 4.85], [8.58, 5.31, 5.16], [10.25, 0.26, 2.47], [1.54, 5.07, 0.84], [10.45, 6.42, 10.7], [9.86, 9.01, 9.36], [8.57, 7.97, 4.18], [6.06, 3.64, 2.9], [7.48, 7.27, 1.47], [3.44, 1.82, 8.56], [10.31, 3.12, 0.38], [6.49, 0.01, 8.05], [6.16, 6.42, 6.93], [0.4, 10.17, 6.83], [10.24, 8.2, 1.74], [5.93, 2.46, 9.81], [5.19, 8.83, 2.45], [8.02, 6.45, 9.91], [0.35, 1.79, 7.94], [9.61, 5.24, 2.11], [8.25, 8.89, 6.76], [1.76, 1.29, 10.57], [0.74, 8.92, 4.52], [2.26, 3.87, 9.64], [5.24, 4.16, 5.21], [3.69, 6.2, 5.0], [7.91, 9.79, 2.58], [7.21, 4.36, 0.58], [2.92, 0.19, 6.93], [9.28, 6.62, 7.13], [9.11, 0.03, 4.89], [5.97, 1.62, 6.26]], "Ta": [[4.11, 3.45, 9.55], [6.91, 8.14, 3.02], [2.8, 8.06, 8.22], [2.05, 10.27, 5.39], [5.83, 9.6, 9.38], [3.71, 7.83, 1.03]]}}, "density": {"method": "The volume that VASP's r²SCAN+rVV10 gave after the learned potential's quench.", "known_error": "It was 4% from the measured density (root mean square) in 45 oxide glasses and dense films.", "g_per_cm3": 8.7}, "thermal_conductivity": {"method": "Calculated by the harmonic theory of Allen and Feldman, in r²SCAN+rVV10 without spin, by our plane-wave PAW DFT code. That relaxed the cell's atoms again at its volume, to 0.003 eV/Å, and found its force constants by perturbation theory, at 500 eV and Γ. They were interpolated to 4×4×4 wavevectors, with the long-ranged forces of the Born charges. A mode's diffusivity sums its couplings to the others by the heat flux, and we gave that sum's delta function a Gaussian's standard deviation of 1.1 meV, which is four spacings of the lower half of the modes. The modes have Bose–Einstein statistics, and the structure is frozen at every temperature. Anharmonicity, the long free paths of sound waves, any electrons' heat and a film's interfaces are left out.", "known_error": "It usually reads low, and it failed its check on films. For about 55 bulk oxide glasses at room temperature, it gave a median 0.8 of the measured value, and 0.65 to 1.1 for eight in ten. About a quarter of those were measured as diffusivities, which we multiplied by our own heat capacities. For 19 oxide and nitride films the median was 0.8 too, but that range was 0.5 to 1.6, and it predicted the changes between one laboratory's films no better than assuming none. In–Zn and In–Ga–Zn oxides read 0.45 to 0.75, and no oxide of Hf or Zr could be checked. Other temperatures are nearly unchecked, and the cold values can be much lower still, as Si₃N₄'s was at 100 K.", "at_300_k_w_per_m_k": 0.727, "along_x_y_and_z_at_300_k_w_per_m_k": [0.735, 0.723, 0.723], "by_temperature_w_per_m_k": {"100 K": 0.364, "150 K": 0.495, "200 K": 0.596, "250 K": 0.671, "300 K": 0.727, "400 K": 0.798, "500 K": 0.839, "600 K": 0.864}}, "dielectric_response": {"method": "Perturbation theory in r²SCAN+rVV10 by our DFT code, on a shifted 2×2×2 mesh, with the ions' part from the harmonic modes at Γ. One soft mode can dominate that part in a cell.", "known_error": "These weren't themselves checked against measurements. In 356 oxide cells both constants were a median 2% above those of a method in VASP, whose static constant erred by about 25% against measured oxides. That one was 1.6 to 1.8 times too high for five of nine films with much La or Zr, and only 0.4 to 0.6 of the four highest measured constants, those of Nb₂O₅, SrTa₂O₆, LaLuO₃ and a bismuth borate.", "electronic_dielectric_constant": 4.2, "static_dielectric_constant": 17.1, "mean_born_charges_e": {"Hf": 5.03, "O": -2.48, "Ta": 5.87}}, "run_times": ["r²SCAN+rVV10 relaxation, perturbation theory with a field and Allen–Feldman sums in our DFT code (96 atoms): 702 s on 16 vCPUs (AMD EPYC)."]}